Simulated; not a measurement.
{"formula": "Fe2P", "space_group": "Amm2", "property": "the elastic constants, and the bulk, shear and Young's moduli, in a hybrid", "method": {"name": "small strains in a hybrid, starting from the crystal as relaxed in B3LYP", "program": "dft", "run_in": "B3LYP", "as_run": ["There are no reliable elastic constants in B3LYP. The different strains' stresses disagree too much to give reliable elastic constants."], "in_general": "The crystal is strained slightly along each independent direction, in the hybrid that relaxed it and its own magnetic order. Each cell's atoms are relaxed on a coarse k-mesh, and r²SCAN's change of stress on a fine one corrects for that, except in a magnetic or correlated insulator, or where a strain nearly closes r²SCAN's gap. The moduli are Hill's means at 0 K. The DFT code relaxes the crystal and each strained cell's atoms, and gives the stresses. Our own scripts combine them and fit the constants.", "caveats": ["Those differ slightly, which adds to the error of any difference between the runs, and can by itself fail a check."]}, "caution": "Some of these results are doubtful; see the notes after them.", "values": {"bulk_modulus_in_GPa": null, "shear_modulus_in_GPa": null, "Young's_modulus_in_GPa": null}, "structure": {"cell": {"a": 3.471, "b": 10.658, "c": 6.272}, "sites": [["Fe", "2a", 0, 0, 0], ["Fe", "2b", 0.5, 0, 0.3286], ["Fe", "4d", 0, 0.1986, 0.3515], ["Fe", "4e", 0.5, 0.134, 0.711], ["P", "2a", 0, 0, 0.59], ["P", "4e", 0.5, 0.1659, 0.0704]], "relaxed_in": "B3LYP", "starting_structure": "a measured one from the Crystallography Open Database"}, "notes_on_the_results": {"notes": ["There are no reliable elastic constants in B3LYP. The different strains' stresses disagree too much to give reliable elastic constants.", "A linear fit to the stresses all the same gives, in GPa, C₁₁ = 157, C₁₂ = 104, C₁₃ = 59.2, C₂₂ = 73.4, C₂₃ = 30.2, C₃₃ = 194, C₄₄ = 62.0, C₅₅ = 52.4, C₆₆ = 60.0 (atoms relaxed under strains of about 2%, x along a and y in the plane of a and b). Hill's mean of those gives a bulk modulus of 57.9 GPa and a shear modulus of 28.8 GPa. These numbers may be far off, and don't count as results."]}, "run_times": {"this_calculation": ["r²SCAN relaxation in a fixed cell for the elastic constants, 7 runs (18 atoms, 918 k-points, spin-polarised): from 22 min (8 steps) to 56 min (9 steps) on 16 vCPUs, summing to 4.1 h.", "B3LYP relaxation in a fixed cell for the elastic constants, 7 runs (18 atoms, 20 k-points, spin-polarised): from 15 min (6 steps) to 58 min (12 steps) on 16 vCPUs (AMD EPYC), summing to 3.4 h.", "r²SCAN single point for the elastic constants, 13 runs (18 atoms, spin-polarised): from 8 s (20 k-points) to 22 s (30 k-points) on 4 vCPUs (AMD EPYC), summing to 2.9 min.", "r²SCAN single point for the elastic constants, 7 runs (18 atoms, 918 k-points, spin-polarised): 2.5 to 7.2 min each on 16 vCPUs, summing to 34 min.", "B3LYP single point for the elastic constants, 6 runs (18 atoms, 30 k-points, spin-polarised): 9.8 to 22 min each on 16 vCPUs, summing to 85 min.", "Together these used 151 vCPU-hours."]}}